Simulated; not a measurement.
{"series": "Au adatoms on W(110), under strain", "what_changes": "the biaxial strain", "about": "These values are gathered from the members' own records, and the series may have further members that aren't given here. A pair of members is compared in the methods that have both. The methods disagree on it if two put it in opposite orders, each by more than any stated margin, and it's otherwise too close to tell if one is within that margin. Signs are counted likewise. A percentage is null where the mean size is within the margin. Agreement between methods doesn't show that they're right.", "quantities": [{"quantity": "barrier for hopping, in the easiest direction, in eV", "methods_and_checks": [{"for": ["3% of biaxial compression", "1.5% of biaxial compression", "1.5% of biaxial tension", "3% of biaxial tension"], "about": "Plane-wave PAW in the DFT code. Sites and paths were searched on a learned potential that was corrected to each member's first method, and were converged in every semilocal one, while any hybrid's values are single points. A barrier for hopping is the highest saddle on the lowest route that was found from the adatom's lowest site to a copy of it, less that site's energy. On flat faces, mostly of metals, r²SCAN+rVV10's barriers have a median error of 26% against 87 measurements, which misses our mark of 20%. No strained, capped, alloyed or partly covered metal was among them."}, {"for": ["no strain"], "about": "Plane-wave PAW in the DFT code. Sites and paths were searched on a learned potential that was corrected to each member's first method, and were converged in every semilocal one, while any hybrid's values are single points. A barrier for hopping is the highest saddle on the lowest route that was found from the adatom's lowest site to a copy of it, less that site's energy. On flat faces, mostly of metals, r²SCAN+rVV10's barriers have a median error of 26% against 87 measurements, which misses our mark of 20%."}], "members": [{"member": "3% of biaxial compression", "r²SCAN+rVV10": 0.263, "PBEsol": 0.253, "RPBE": 0.191}, {"member": "1.5% of biaxial compression", "r²SCAN+rVV10": 0.262, "PBEsol": 0.255, "RPBE": 0.188}, {"member": "no strain", "r²SCAN+rVV10": 0.259, "PBEsol": 0.259, "RPBE": 0.188}, {"member": "1.5% of biaxial tension", "r²SCAN+rVV10": 0.262, "PBEsol": 0.264, "RPBE": 0.189}, {"member": "3% of biaxial tension", "r²SCAN+rVV10": 0.265, "PBEsol": 0.27, "RPBE": 0.189}], "agreement": {"margin": 0.02, "all methods": {"on_each_member's_sign": {"agree": 5, "disagree": 0}, "on_each_pair's_order": {"agree": 0, "disagree": 0, "too_close_to_tell": 10}}, "PBEsol against r²SCAN+rVV10": {"on_each_member's_sign": {"agree": 5, "disagree": 0}, "on_each_pair's_order": {"agree": 0, "disagree": 0, "too_close_to_tell": 10}, "mean_difference": -0.002, "mean_absolute_difference_as_percent_of_the_mean_size": 1.8, "mean_absolute_difference_in_changes_between_members_as_percent_of_their_mean_size": null}, "RPBE against r²SCAN+rVV10": {"on_each_member's_sign": {"agree": 5, "disagree": 0}, "on_each_pair's_order": {"agree": 0, "disagree": 0, "too_close_to_tell": 10}, "mean_difference": -0.0732, "mean_absolute_difference_as_percent_of_the_mean_size": 27.9, "mean_absolute_difference_in_changes_between_members_as_percent_of_their_mean_size": null}}}, {"quantity": "adsorption energy, in eV", "methods_and_checks": ["Plane-wave PAW in the DFT code. Sites and paths were searched on a learned potential that was corrected to each member's first method, and were converged in every semilocal one, while any hybrid's values are single points. An adsorption energy is from the clean slab and the free atom, and is negative where the atom binds. Against 26 measured adsorption energies of metal atoms, nearly all on metals, r²SCAN+rVV10's median error is 26% (0.53 eV; always guessing the measured median gives 15%), and it binds too strongly in 21. That misses our mark of 10%."], "members": [{"member": "3% of biaxial compression", "r²SCAN+rVV10": -4.114, "PBEsol": -4.036, "RPBE": -3.116}, {"member": "1.5% of biaxial compression", "r²SCAN+rVV10": -4.182, "PBEsol": -4.092, "RPBE": -3.164}, {"member": "no strain", "r²SCAN+rVV10": -4.223, "PBEsol": -4.143, "RPBE": -3.204}, {"member": "1.5% of biaxial tension", "r²SCAN+rVV10": -4.272, "PBEsol": -4.195, "RPBE": -3.249}, {"member": "3% of biaxial tension", "r²SCAN+rVV10": -4.307, "PBEsol": -4.226, "RPBE": -3.272}], "agreement": {"margin": 0.02, "all methods": {"on_each_member's_sign": {"agree": 5, "disagree": 0}, "on_each_pair's_order": {"agree": 10, "disagree": 0}}, "PBEsol against r²SCAN+rVV10": {"on_each_member's_sign": {"agree": 5, "disagree": 0}, "on_each_pair's_order": {"agree": 10, "disagree": 0}, "mean_difference": 0.0812, "mean_absolute_difference_as_percent_of_the_mean_size": 1.9, "mean_absolute_difference_in_changes_between_members_as_percent_of_their_mean_size": 6.1}, "RPBE against r²SCAN+rVV10": {"on_each_member's_sign": {"agree": 5, "disagree": 0}, "on_each_pair's_order": {"agree": 10, "disagree": 0}, "mean_difference": 1.02, "mean_absolute_difference_as_percent_of_the_mean_size": 24.1, "mean_absolute_difference_in_changes_between_members_as_percent_of_their_mean_size": 16.6}}}]}